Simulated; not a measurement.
{"formula": "BaMn3Fe3O11", "space_group": "Cmcm", "property": "magnetic ground state among collinear orders", "method": {"name": "r²SCAN+U (U = 1.7 eV on Mn and 2.5 eV on Fe)", "program": "dft", "known_error": "On oxides and halides with a U in our tests, it told rightly whether a magnet has a net moment or is an antiferromagnet in 158 of 184, missed measured ordered moments by 0.3 μB on average, and gave an order to 10 of 11 that really have none. Its competing phases and elements may have used any of our builds. Put on one zero, their energies agreed within 0.13 meV per atom in nine of ten, but about one magnetic run in fifty ended in another state."}, "notes": ["The moments are spins alone, and a site's is that within a sphere whose radius is about 0.4 of its atom's shortest bond.", "A label such as Mn1 counts that element's sites, in the structure's order.", "In our tests on oxides, the gap in r²SCAN with a U missed measured ones by 0.5 eV on average, and was about as often too wide as too narrow."], "caution": "Some of these results are doubtful; see the notes after them.", "structure": {"cell": {"a": 5.744, "b": 10.237, "c": 13.212}, "sites": [["Ba", "4c", 0, 0.1639, 0.25], ["Mn", "4a", 0, 0, 0], ["Mn", "8d", 0.25, 0.25, 0], ["Fe", "4c", 0, 0.8278, 0.25], ["Fe", "8f", 0, 0.4986, 0.6442], ["O", "4c", 0, 0.646, 0.25], ["O", "8f", 0, 0.1847, 0.5833], ["O", "8f", 0, 0.3209, 0.0779], ["O", "8g", 0.2297, 0.4254, 0.25], ["O", "16h", 0.237, 0.0911, 0.0741]], "relaxed_in": "r²SCAN+U (U = 1.7 eV on Mn and 2.5 eV on Fe)", "starting_structure": "a calculated one from the Materials Project"}, "values": {"magnetic_order": "ferrimagnetic", "kind_of_order_is_decided_in_this_method": true, "net_moment_μB_per_formula_unit": 5.0, "magnetisation_T": 0.3, "site_moments_μB": {"Mn1": 3.29, "Mn2": 2.63, "Fe1": 3.7, "Fe2": -3.95, "O2": 0.08, "O3": -0.08, "O1": -0.04, "O5": -0.1}, "list_of_orders": [{"order": "the ground state's order (spins opposed in none of the Fe2–Fe2 pairs at 2.83 Å, none of the Mn2–Mn2 pairs at 2.88 Å, none of the Mn1–Mn2 pairs at 2.95 Å, all of the Fe2–Mn1 pairs at 3.45 Å, all of the Fe1–Fe2 pairs at 3.64 Å, all at 3.67 Å and none of the Mn1–Mn1 pairs at 6.62 Å)", "energy_meV_per_magnetic_atom": -114}, {"order": "spins opposed in none of the Fe2–Fe2 pairs at 2.83 Å, none of the Mn2–Mn2 pairs at 2.88 Å, none of the Mn1–Mn2 pairs at 2.95 Å, half of the Fe2–Mn1 pairs at 3.45 Å, all of the Fe1–Fe2 pairs at 3.64 Å, all at 3.67 Å and all of the Mn1–Mn1 pairs at 6.62 Å", "energy_meV_per_magnetic_atom": -103}, {"order": "spins opposed in none of the Fe2–Fe2 pairs at 2.83 Å, none of the Mn2–Mn2 pairs at 2.88 Å, none of the Mn1–Mn2 pairs at 2.95 Å, half of the Fe2–Mn1 pairs at 3.45 Å, all of the Fe1–Fe2 pairs at 3.64 Å, all at 3.67 Å and none of the Mn1–Mn1 pairs at 6.62 Å", "energy_meV_per_magnetic_atom": -103}, {"order": "spins opposed in all of the Fe2–Fe2 pairs at 2.83 Å, none of the Mn2–Mn2 pairs at 2.88 Å, none of the Mn1–Mn2 pairs at 2.95 Å, all of the Fe2–Mn1 pairs at 3.45 Å, half of the Fe1–Fe2 pairs at 3.64 Å, half at 3.67 Å and all of the Mn1–Mn1 pairs at 6.62 Å", "energy_meV_per_magnetic_atom": -81}, {"order": "Fe opposed to Mn (spins opposed in none of the Fe2–Fe2 pairs at 2.83 Å, none of the Mn2–Mn2 pairs at 2.88 Å, none of the Mn1–Mn2 pairs at 2.95 Å, all of the Fe2–Mn1 pairs at 3.45 Å, none of the Fe1–Fe2 pairs at 3.64 Å, none at 3.67 Å and none of the Mn1–Mn1 pairs at 6.62 Å)", "energy_meV_per_magnetic_atom": -44}, {"order": "parallel spins", "energy_meV_per_magnetic_atom": 0}]}, "ground_state": {"method": "r²SCAN+U", "program": "dft", "energy_above_hull_meV_per_atom": 0}, "notes_on_the_results": {"notes": ["By their coarse meshes of k-points, the list's energies can be several meV off.", "The crystal's relaxation began in space group Cmc2_1 with 36 atoms in the primitive cell, and ended within 0.03 Å of the higher symmetry of space group Cmcm.", "Spins are parallel out to 2.93 Å, and opposed in all of the Fe2–Mn1 pairs at 3.45 Å and in all of the Fe2–Mn2 pairs at 3.49 Å.", "This is the lowest state found from 73 collinear starts. The list's distances and energies, per Mn or Fe atom, are from rougher runs with fewer k-points, on the structure relaxed from parallel spins. With the two compared states relaxed and with the full k-points, this state lies 119 meV per Mn or Fe atom below parallel spins. The list leaves out further states, from −101 up.", "The electrons with a U may settle in several states, and this is the lowest that a search found in this cell."]}}